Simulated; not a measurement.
{"formula": "BaGa2HfCl8", "space_group": "P2/m", "property": "refractive index and optical absorption", "method": {"name": "r²SCAN+rVV10 by independent particles, moved to HSE06's gap, without excitons, local fields, phonons or spin–orbit coupling", "program": "dft", "known_error": "In our tests on 54 crystals with direct gaps over 1.2 eV, it missed the refractive index measured below the gap by 3% on average, while Abbe numbers were about a quarter too high, and absorption near the edge was often only half the measured."}, "notes": ["Local fields would lower the index and the absorption most for light polarised perpendicular to its layers. In our tests on four layered semiconductors, that index less the one within the layers was 0.2 to 0.6 too high, so a large birefringence may be half the real one, and a small one many times too small or of the wrong sign.", "The onsets share the error of HSE06's gap. In our tests on 31 oxides and halides of Zn, Cd, Ga, In, Ge, Sn or Sb, HSE06's gap was nearly always narrower than the measured one, by 0.55 eV on average.", "The remaining notes are on the crystal's structure and ground state.", "The gap of a halide in r²SCAN+rVV10 is typically 25 to 35% too narrow, by our tests."], "caution": "The crystal's structure or ground state is in some doubt; see the notes after the results.", "values": {"refractive_index_at_long_wavelengths": 1.93, "electronic_permittivity": 3.72, "refractive_index_at_589_nm": 2.0, "refractive_index_at_589_nm_by_polarisation": {"at 26° from a": 1.9, "along b": 2.01, "at 46° from c": 2.08}, "birefringence_at_long_wavelengths": 0.131, "birefringence_at_589_nm": 0.175, "abbe_number": 17, "onset_of_direct_absorption_at_1_per_μm_eV": 3.75, "onset_above_band_gap_eV": 0.31, "onset_of_direct_absorption_at_10_per_μm_eV": 3.84, "direct_absorption_at_589_nm_per_μm": 0, "efficiency_of_an_ideal_solar_cell_0.5_μm_thick_by_direct_absorption_percent": 0.4}, "structure": {"cell": {"a": 5.84, "b": 8.759, "c": 7.262, "beta": 109.86}, "sites": [["Ba", "1a", 0, 0, 0], ["Ga", "2l", 0.5, 0.2443, 0.5], ["Hf", "1b", 0, 0.5, 0], ["Cl", "2m", 0.5363, 0, 0.2622], ["Cl", "2n", 0.4257, 0.5, 0.1968], ["Cl", "4o", 0.0523, 0.2972, 0.7788]], "relaxed_in": "r²SCAN+rVV10", "starting_structure": "a calculated one from the Alexandria database"}, "ground_state": {"method": "r²SCAN+rVV10", "program": "dft", "energy_above_hull_meV_per_atom": 124, "magnetic_order": "none"}, "notes_on_the_results": {"notes": ["Every transition is moved up by 0.66 eV, which makes the least direct gap 3.59 eV, as in HSE06. The band gap in HSE06 is 3.44 eV, and without phonons nothing is absorbed between the two.", "The transition across r²SCAN+rVV10's least direct gap, at Γ, is weak: its Kane energy 2|p|²/m is 0.09 eV, as a mean over polarisations. The first transition at that point whose mean Kane energy is 1 eV or more lies 0.25 eV higher.", "The polarisations' onsets lie close together: their spread, from where one reaches 1 per μm to where all do, is 0.08 eV.", "Up to 11 eV, the mean ε₂, smoothed by 0.1 eV, has peaks of 2.9 at 4.1 eV, 5.6 at 6.7 eV and 3.4 at 9.2 eV.", "The remaining notes are on the crystal's structure and ground state.", "The crystal's relaxation moved far from the starting structure."]}, "run_times": {"this_property": ["HSE06 single point with band energies (12 atoms, 36 k-points, bands at 7 k-points): 22 s on 16 vCPUs (Intel Xeon).", "r²SCAN+rVV10 single point with independent-particle optics (12 atoms, 48 k-points, 131 bands, k·p interpolation between the k-points): 1.9 min on 4 vCPUs (Intel Xeon).", "r²SCAN+rVV10 single point with independent-particle optics (12 atoms, 48 k-points, 1 k-point for the optics, 37 empty bands): 52 s on 4 vCPUs (Intel Xeon).", "Together these used 17 vCPU-minutes."]}}